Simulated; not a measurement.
{"formula": "RhAs3", "space_group": "Im-3", "property": "a first look at the mean thermal expansion and, from orthorhombic up, each axis's", "method": {"name": "quasi-harmonic phonons in a learned potential, starting from the crystal as relaxed in r²SCAN", "program": "the learned potential PET-OMAD", "settings": {"potential": "PET-OMAD"}, "run_in": "PET-OMAD", "by_quantity": ["bulk modulus: PET-OMAD, Reuss's bound at 300 K, on a structure that the potential relaxed and DFT didn't", "Grüneisen parameter, linear thermal expansion: PET-OMAD, quasi-harmonic to first order, on a structure that the potential relaxed and DFT didn't, at 300 K", "heat capacity: PET-OMAD, quasi-harmonic to first order, at constant pressure, on a structure that the potential relaxed and DFT didn't, at 300 K", "mean linear thermal expansion: PET-OMAD, quasi-harmonic to first order, on a structure that the potential relaxed and DFT didn't"], "in_general": "The potential, not DFT, relaxes the crystal, whose phonons are calculated with it pulled and pushed. Grüneisen's relation gives the expansion, at the volume of 0 K. A potential's phonons can change erratically with strain. Which axis expands most is often wrong. The potential gives the forces and stresses. Our own scripts relax the crystal and take its compliance and force constants by finite differences, phonopy interpolates those, and the scripts sum over the modes.", "caveats": ["This first-order formula was chosen here over the full quasi-harmonic one because it matched measured expansions better, and this crystal may have been among those compared."]}, "values": {"mean_linear_thermal_expansion_at_300_K_by_a_learned_potential_in_10⁻⁶/K": 7.8, "mean_linear_thermal_expansion_from_300_to_1000_K_by_a_learned_potential_in_10⁻⁶/K": 8.3, "mean_Grüneisen_parameter_at_300_K_by_a_learned_potential": 1.34, "thermal_pressure_coefficient_at_300_K_by_a_learned_potential_in_MPa/K": 2.69, "Reuss_bulk_modulus_at_300_K_by_a_learned_potential_in_GPa": "113.6 (and 117.6 at 0 K without vibrations)", "heat_capacity_at_constant_pressure_at_300_K_by_a_learned_potential_in_J/(K·mol_of_atoms)": 23.2, "thermal_expansion_along_a_at_300_K_by_a_learned_potential_in_10⁻⁶/K": 7.8, "thermal_expansion_along_b_at_300_K_by_a_learned_potential_in_10⁻⁶/K": 7.8, "thermal_expansion_along_c_at_300_K_by_a_learned_potential_in_10⁻⁶/K": 7.8}, "structure": {"cell": {"a": 8.499}, "sites": [["Rh", "8c", 0.25, 0.25, 0.25], ["As", "24g", 0, 0.1457, 0.3485]], "relaxed_in": "r²SCAN", "starting_structure": "a measured one from the Crystallography Open Database"}, "notes_on_the_results": {"notes": ["Thermal expansion, quasi-harmonic to first order, in the learned potential PET-OMAD, which learned PBEsol. The potential itself relaxed the crystal, to 18.98 Å³ per atom, and every value here is for that structure, which DFT didn't relax. The phonons are on a dense mesh, with the crystal pulled and pushed a little. It leaves out electrons, spins, defects, melting and other changes of phase, and any anharmonicity beyond the modes' shift with strain.", "At 300 K the mean linear coefficient is 7.8 × 10⁻⁶/K. The mean coefficient is 4.0 at 100 K, 6.9 at 200 K, 8.1 at 400 K, 8.3 at 500 K, 8.4 at 700 K, 8.5 at 1000 K and 8.5 at 1300 K, and averages 8.3 from 300 to 1000 K. The modes and the stiffness are kept as at 0 K, so a real crystal's coefficient usually rises further when hot.", "At 300 K the coefficient is the mean Grüneisen parameter, 1.34, times the heat capacity, 2.01 J/(K cm³), over three times the bulk modulus, 115.7 GPa by Reuss's bound, all at the volume that zero-point motion gives at 0 K. The first two multiply to the thermal pressure coefficient, by which the pressure rises at fixed volume: 2.69 MPa/K.", "The lowest third of the modes, at 121 cm⁻¹ on average and with 77% of their kinetic energy on As, have a Grüneisen parameter of 0.66, and add 1.3 × 10⁻⁶/K to the mean coefficient. For the middle third (206 cm⁻¹, 77% on As) those are 1.50 and 2.9, and for the highest (265 cm⁻¹, 71% on As) 1.93 and 3.5.", "Zero-point motion changes the static crystal's volume by +0.41%, and warming to 300 K by a further +0.44%. That takes the bulk modulus from the static crystal's 117.6 GPa to 113.6. The heat capacity at 300 K is 23.0 J/(K·mol of atoms) at constant volume, and 23.2 at constant pressure."]}, "run_times": {"this_calculation": ["The learned potential PET-OMAD, relaxation (16 atoms): 10 s on 4 vCPUs (AMD EPYC).", "The learned potential PET-OMAD, relaxation, and quasi-harmonic phonons in supercells (16-atom unit cell): 2.7 min on 4 vCPUs (AMD EPYC).", "Together these used 11 vCPU-minutes."]}}